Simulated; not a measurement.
{"material": "amorphous Mg₀.₉Ge₀.₁O₀.₆₇N₀.₂₉ on Si", "family": "amorphous insulators on silicon, germanium and other cubic channels", "design": {"channel": "Si", "host": "Mg", "guest": "Ge", "share": 0.1, "nitrogen": 0.3}, "what": "one periodic stack of amorphous Mg₀.₉Ge₀.₁O₀.₆₇N₀.₂₉ and Si(001), with two interfaces", "formula": "Mg69Ge8N26O62Si88", "method": "A stack is periodic, with two abrupt interfaces on Si(001), and has no native oxide, interlayer, hydrogen or fixed charge. The insulator has just enough extra anions to take the electrons of the faces' cut bonds. The insulator was melted and quenched between the faces by the learned potential PET-MAD, with every mass set to 25 u, under restraints that keep the channel whole, its back bonds free of anions, the anions apart and the film unpolarised. Then r²SCAN relaxed it for up to about eight steps at one k-point, with the channel's inner planes held, and lined up the two sides by the potentials at their atoms. The insulator's edges are medians over 6 cells of the glass alone, which PET-MAD quenched and r²SCAN relaxed. They are from PBE0 with 1/ε∞ of exact exchange, in one snapshot of PET-MAD's zero-point and 300 K vibrations. The channel's edges are HSE06's at r²SCAN's lattice, with the valence edge raised as spin–orbit coupling raises r²SCAN's. The code is our DFT code, but for the channel's lattice and spin–orbit shift and the glass's ε∞, which are VASP's.", "check_against_measurements": {"summary": "This method failed its check, against internal photoemission from one group on 12 channels and photoemission from seven groups on silicon. Between channels, a change in the insulator's conduction edge over the channel's valence edge was 0.68 eV off (root mean square), where 0.5 was allowed and predicting no change gives 0.70. A change of insulator was 0.69 eV off for electrons, against 0.64, and 0.87 for holes, against 0.92. Without silica, both were about twice as far off as predicting no change. Against internal photoemission, the conduction edges of insulators other than silica lay 0.5 eV too low on silicon, on average, and 0.5 eV too high on germanium. Barriers for holes were 0.7 eV too high on average, and Al₂O₃'s and HfO₂'s on silicon 0.9 to 2.3 eV too high. Nine of the alloy channels weren't compared, SiGe among them. The channel's gap, which the barrier for electrons subtracts, is unchecked, as are the density, the permittivity and the bonds.", "properties": {}}, "caveats": ["The potential feels no long-range field, and it sets where the ions near the interface end up, and so the interface's dipole. Melting eight pairs again in r²SCAN moved their mean barriers by up to 0.7 eV, and the standard errors leave that out.", "A stack has a gap if r²SCAN gives it over 0.3 eV at its one k-point. The others are averaged in, and the mean is unsound if they are the majority.", "By our own rule, a cell is partly crystallised if its cations' strongest Bragg peak is over half a perfect crystal's. Glassy ones have 0.15 to 0.4 of it, and some lie between.", "The hybrid's gaps of these glasses can miss those of real films by about 2 eV either way. Silica's is 9.9 eV against a measured 8.9 (Afanas'ev and Stesmans, 2000)."], "against_photoemission": "This very pair wasn't compared. In the check's MgO on Si, the insulator's conduction edge over the channel's valence edge is 0.80 eV below one group's measured value, and the barrier for holes is 0.31 eV above what follows from that group's gap of the insulator. Nitrogen moves the valence edge, and this design may miss by another amount.", "this_stack": {"electron_barrier_ev": null, "hole_barrier_ev": null, "r2scan_gap_at_one_k_point_ev": 0.133}, "mean_of_all_stacks": {"electron_barrier_ev": null, "hole_barrier_ev": null, "percent_with_a_gap": 40.0}, "partly_crystallised": false, "strongest_bragg_peak_of_the_cations": 0.182, "mean_atom_of_the_channel_faces": {"bonds_to_insulator_anions": 2.0, "bonds_to_insulator_cations": 0.188, "bonds_along_the_face": 0.0, "share_with_under_four_bonds": 0.0}, "largest_force_left_ev_angstrom": 0.031, "quench_ps": 13.8, "structure_from_learned_potential": {"lattice_angstrom": [[10.88, 0.0, 0.0], [0.0, 10.88, 0.0], [0.0, 0.0, 32.223]], "sites_fractional": [["Si", 0.971, 0.957, 0.425], ["Si", 0.2735, 0.2658, 0.4272], ["Si", 0.008, 0.5305, 0.4227], ["Si", 0.2206, 0.7165, 0.4272], ["Si", 0.5089, 0.036, 0.4207], ["Si", 0.7399, 0.2104, 0.435], ["Si", 0.4867, 0.4709, 0.4282], ["Si", 0.7488, 0.788, 0.4164], ["Si", 0.1191, 0.3732, 0.3852], ["Si", 0.3708, 0.1382, 0.3773], ["Si", 0.1216, 0.8624, 0.3817], ["Si", 0.3789, 0.6222, 0.3847], ["Si", 0.6376, 0.3684, 0.3866], ["Si", 0.8756, 0.1181, 0.3843], ["Si", 0.6156, 0.8956, 0.375], ["Si", 0.8711, 0.638, 0.3785], ["Si", 0.9985, 0.2483, 0.3408], ["Si", 0.2472, 0.9982, 0.3395], ["Si", 0.0007, 0.7506, 0.3358], ["Si", 0.2494, 0.4972, 0.341], ["Si", 0.508, 0.2556, 0.3385], ["Si", 0.7545, 0.0075, 0.3364], ["Si", 0.4969, 0.7498, 0.3388], ["Si", 0.7493, 0.4992, 0.3399], ["Si", 0.125, 0.125, 0.2954], ["Si", 0.375, 0.375, 0.2954], ["Si", 0.125, 0.625, 0.2954], ["Si", 0.375, 0.875, 0.2954], ["Si", 0.625, 0.125, 0.2954], ["Si", 0.875, 0.375, 0.2954], ["Si", 0.625, 0.625, 0.2954], ["Si", 0.875, 0.875, 0.2954], ["Si", 0.0, 0.0, 0.2532], ["Si", 0.25, 0.25, 0.2532], ["Si", 0.0, 0.5, 0.2532], ["Si", 0.25, 0.75, 0.2532], ["Si", 0.5, 0.0, 0.2532], ["Si", 0.75, 0.25, 0.2532], ["Si", 0.5, 0.5, 0.2532], ["Si", 0.75, 0.75, 0.2532], ["Si", 0.125, 0.375, 0.211], ["Si", 0.375, 0.125, 0.211], ["Si", 0.125, 0.875, 0.211], ["Si", 0.375, 0.625, 0.211], ["Si", 0.625, 0.375, 0.211], ["Si", 0.875, 0.125, 0.211], ["Si", 0.625, 0.875, 0.211], ["Si", 0.875, 0.625, 0.211], ["Si", 0.0, 0.25, 0.1688], ["Si", 0.25, 0.0, 0.1688], ["Si", 0.0, 0.75, 0.1688], ["Si", 0.25, 0.5, 0.1688], ["Si", 0.5, 0.25, 0.1688], ["Si", 0.75, 0.0, 0.1688], ["Si", 0.5, 0.75, 0.1688], ["Si", 0.75, 0.5, 0.1688], ["Si", 0.125, 0.125, 0.1266], ["Si", 0.375, 0.375, 0.1266], ["Si", 0.125, 0.625, 0.1266], ["Si", 0.375, 0.875, 0.1266], ["Si", 0.625, 0.125, 0.1266], ["Si", 0.875, 0.375, 0.1266], ["Si", 0.625, 0.625, 0.1266], ["Si", 0.875, 0.875, 0.1266], ["Si", 0.0058, 0.9962, 0.0849], ["Si", 0.2439, 0.2539, 0.0832], ["Si", 0.998, 0.5051, 0.0852], ["Si", 0.2548, 0.7426, 0.084], ["Si", 0.5055, 0.9992, 0.0821], ["Si", 0.7488, 0.2498, 0.0835], ["Si", 0.4971, 0.5044, 0.0842], ["Si", 0.7432, 0.755, 0.083], ["Si", 0.1199, 0.3884, 0.0407], ["Si", 0.3718, 0.1245, 0.0436], ["Si", 0.1274, 0.8633, 0.0433], ["Si", 0.3793, 0.6259, 0.0377], ["Si", 0.6156, 0.3761, 0.0431], ["Si", 0.8915, 0.1322, 0.0439], ["Si", 0.6327, 0.8806, 0.0341], ["Si", 0.8673, 0.6245, 0.0441], ["Si", 0.9777, 0.2854, 0.997], ["Si", 0.264, 0.9781, 0.0023], ["Si", 0.9776, 0.7609, 0.0014], ["Si", 0.2644, 0.4842, 0.9956], ["Si", 0.4704, 0.2703, 0.0001], ["Si", 0.7978, 0.9964, 0.9979], ["Si", 0.4792, 0.7737, 0.9924], ["Si", 0.7634, 0.4776, 0.0023], ["N", 0.0306, 0.7739, 0.7414], ["Mg", 0.7869, 0.097, 0.7313], ["N", 0.1232, 0.6092, 0.4476], ["O", 0.7987, 0.6584, 0.5134], ["Ge", 0.8026, 0.156, 0.6459], ["Mg", 0.6094, 0.6068, 0.9181], ["Mg", 0.3038, 0.9728, 0.909], ["O", 0.3249, 0.4322, 0.6102], ["Ge", 0.1823, 0.8457, 0.7375], ["O", 0.3752, 0.5024, 0.7067], ["N", 0.8159, 0.1998, 0.4832], ["O", 0.9982, 0.687, 0.9585], ["N", 0.7367, 0.6972, 0.882], ["O", 0.173, 0.3868, 0.8569], ["Mg", 0.9692, 0.4886, 0.6426], ["O", 0.7243, 0.7852, 0.5935], ["N", 0.6956, 0.2091, 0.7801], ["Mg", 0.2721, 0.219, 0.8462], ["N", 0.2018, 0.0322, 0.959], ["O", 0.3205, 0.1753, 0.563], ["O", 0.9547, 0.5425, 0.7003], ["O", 0.0552, 0.354, 0.6195], ["Mg", 0.9566, 0.2737, 0.578], ["Mg", 0.1265, 0.6658, 0.916], ["Mg", 0.5625, 0.081, 0.6535], ["Mg", 0.1198, 0.7689, 0.5944], ["Mg", 0.5726, 0.3056, 0.6985], ["Mg", 0.4256, 0.2916, 0.5901], ["Mg", 0.6557, 0.6747, 0.8246], ["O", 0.4598, 0.3078, 0.7496], ["O", 0.8393, 0.9561, 0.5296], ["Mg", 0.3361, 0.846, 0.6387], ["O", 0.4654, 0.0, 0.8828], ["Mg", 0.3902, 0.703, 0.7939], ["Mg", 0.513, 0.5028, 0.7517], ["O", 0.5035, 0.732, 0.9447], ["Mg", 0.7384, 0.5688, 0.4665], ["Mg", 0.9349, 0.3403, 0.4934], ["Mg", 0.482, 0.4394, 0.837], ["O", 0.4617, 0.2564, 0.8339], ["N", 0.0694, 0.1415, 0.5522], ["Mg", 0.2899, 0.1503, 0.7511], ["N", 0.2211, 0.2627, 0.703], ["Mg", 0.7945, 0.8608, 0.6629], ["Mg", 0.074, 0.2534, 0.6668], ["Mg", 0.4318, 0.9186, 0.7314], ["O", 0.9092, 0.4863, 0.4601], ["O", 0.8712, 0.41, 0.5444], ["O", 0.6153, 0.5053, 0.8049], ["O", 0.1215, 0.4874, 0.7803], ["O", 0.2223, 0.534, 0.9488], ["O", 0.3309, 0.2416, 0.904], ["O", 0.055, 0.9844, 0.4666], ["Mg", 0.9718, 0.5875, 0.7591], ["O", 0.9087, 0.4738, 0.8907], ["Mg", 0.8047, 0.3497, 0.8592], ["Ge", 0.206, 0.5364, 0.8277], ["O", 0.2189, 0.023, 0.8533], ["O", 0.2937, 0.7457, 0.5895], ["Mg", 0.8606, 0.8391, 0.8668], ["Mg", 0.4596, 0.9738, 0.5259], ["Mg", 0.1951, 0.2505, 0.5228], ["N", 0.4406, 0.0555, 0.7753], ["Mg", 0.2964, 0.0909, 0.669], ["N", 0.191, 0.0031, 0.719], ["N", 0.2035, 0.9905, 0.6227], ["O", 0.8073, 0.5502, 0.6268], ["O", 0.5459, 0.2105, 0.9617], ["Mg", 0.6502, 0.7097, 0.5429], ["Mg", 0.9617, 0.0692, 0.51], ["O", 0.1538, 0.2028, 0.7917], ["N", 0.5862, 0.5494, 0.5726], ["Mg", 0.057, 0.1116, 0.7429], ["O", 0.0511, 0.2463, 0.9531], ["O", 0.7118, 0.7116, 0.6809], ["N", 0.8445, 0.3548, 0.9846], ["N", 0.3491, 0.5549, 0.5294], ["Mg", 0.7426, 0.4405, 0.5853], ["Mg", 0.5117, 0.1786, 0.8932], ["O", 0.4599, 0.5266, 0.8909], ["N", 0.7775, 0.2476, 0.6004], ["N", 0.9381, 0.1281, 0.6801], ["Mg", 0.1635, 0.4697, 0.5862], ["O", 0.3762, 0.8826, 0.9895], ["Mg", 0.6015, 0.8841, 0.8737], ["Mg", 0.7336, 0.3985, 0.7733], ["Mg", 0.0332, 0.34, 0.8098], ["Mg", 0.0507, 0.0832, 0.8334], ["Mg", 0.3258, 0.7512, 0.5301], ["O", 0.6473, 0.716, 0.4455], ["O", 0.0096, 0.7186, 0.8678], ["Mg", 0.8568, 0.6127, 0.925], ["N", 0.8106, 0.7311, 0.7873], ["O", 0.5684, 0.4998, 0.4735], ["O", 0.7777, 0.9143, 0.7241], ["Ge", 0.2038, 0.0565, 0.5714], ["O", 0.6935, 0.2421, 0.8922], ["O", 0.9837, 0.9693, 0.8876], ["N", 0.2494, 0.7502, 0.6938], ["Mg", 0.3943, 0.5952, 0.5959], ["Mg", 0.0554, 0.9753, 0.6611], ["Mg", 0.4831, 0.7821, 0.4617], ["O", 0.9087, 0.8937, 0.9855], ["O", 0.7438, 0.9798, 0.8577], ["Mg", 0.3978, 0.703, 0.8914], ["Mg", 0.2589, 0.4108, 0.7461], ["O", 0.9683, 0.8229, 0.643], ["Mg", 0.3759, 0.958, 0.8252], ["O", 0.2761, 0.9497, 0.5332], ["Mg", 0.3305, 0.3674, 0.6655], ["O", 0.0789, 0.6088, 0.621], ["O", 0.6635, 0.4497, 0.7188], ["Mg", 0.8916, 0.5986, 0.8434], ["N", 0.9376, 0.2191, 0.854], ["Mg", 0.6925, 0.2199, 0.5405], ["Mg", 0.8894, 0.7039, 0.5989], ["Mg", 0.2352, 0.4957, 0.4847], ["Mg", 0.8292, 0.099, 0.8928], ["Mg", 0.3415, 0.418, 0.9178], ["Mg", 0.7987, 0.1009, 0.8161], ["O", 0.5055, 0.7995, 0.5221], ["O", 0.2713, 0.8353, 0.7861], ["N", 0.8445, 0.8794, 0.4456], ["O", 0.6865, 0.1751, 0.6872], ["Mg", 0.7177, 0.2467, 0.9516], ["O", 0.4615, 0.6795, 0.6475], ["Mg", 0.7783, 0.5513, 0.6884], ["Ge", 0.3946, 0.6665, 0.6978], ["O", 0.7174, 0.5557, 0.9622], ["Ge", 0.8982, 0.8607, 0.7633], ["O", 0.7254, 0.0086, 0.6336], ["O", 0.2913, 0.782, 0.4668], ["O", 0.7989, 0.0754, 0.9543], ["Ge", 0.5301, 0.1931, 0.785], ["N", 0.3689, 0.3831, 0.447], ["Mg", 0.0596, 0.691, 0.6794], ["O", 0.4891, 0.7685, 0.8405], ["Mg", 0.6371, 0.6622, 0.628], ["O", 0.5266, 0.32, 0.5346], ["O", 0.439, 0.9695, 0.6724], ["N", 0.2666, 0.1769, 0.4704], ["O", 0.3578, 0.5142, 0.7976], ["N", 0.9351, 0.0178, 0.7818], ["Ge", 0.4992, 0.4897, 0.5286], ["N", 0.4909, 0.7212, 0.7411], ["O", 0.2484, 0.7941, 0.9002], ["Mg", 0.956, 0.5626, 0.5227], ["Mg", 0.9019, 0.8061, 0.5062], ["Mg", 0.6761, 0.7616, 0.7361], ["O", 0.1099, 0.4141, 0.5219], ["O", 0.883, 0.4543, 0.8023], ["Mg", 0.7269, 0.9571, 0.5753], ["Mg", 0.1231, 0.8597, 0.8622], ["O", 0.6115, 0.0563, 0.5396], ["N", 0.35, 0.3575, 0.9819], ["Mg", 0.0254, 0.3373, 0.8967], ["N", 0.6041, 0.1337, 0.448], ["Mg", 0.4538, 0.2371, 0.4828], ["Mg", 0.2408, 0.9877, 0.4729], ["O", 0.4411, 0.9641, 0.4601], ["Mg", 0.0248, 0.0135, 0.9441], ["Mg", 0.7211, 0.0185, 0.4878], ["O", 0.0058, 0.7234, 0.5495], ["Mg", 0.2365, 0.2114, 0.9538], ["O", 0.4617, 0.2385, 0.65]]}, "structure_after_r2scan": {"lattice_angstrom": [[10.88, 0.0, 0.0], [0.0, 10.88, 0.0], [0.0, 0.0, 32.223]], "sites_fractional": [["Si", 0.9742, 0.9547, 0.4252], ["Si", 0.2759, 0.2625, 0.4273], ["Si", 0.0089, 0.529, 0.4236], ["Si", 0.2248, 0.7165, 0.4267], ["Si", 0.512, 0.0335, 0.421], ["Si", 0.7461, 0.2093, 0.4357], ["Si", 0.4905, 0.4681, 0.4281], ["Si", 0.749, 0.7854, 0.4169], ["Si", 0.1203, 0.3721, 0.3851], ["Si", 0.3724, 0.1339, 0.3771], ["Si", 0.1246, 0.8628, 0.3809], ["Si", 0.3816, 0.6198, 0.3841], ["Si", 0.6401, 0.3664, 0.3855], ["Si", 0.8795, 0.1178, 0.384], ["Si", 0.6165, 0.8934, 0.3748], ["Si", 0.8704, 0.6345, 0.3789], ["Si", 0.9997, 0.2484, 0.3404], ["Si", 0.2477, 0.9978, 0.339], ["Si", 0.9998, 0.7498, 0.3367], ["Si", 0.2496, 0.4968, 0.3411], ["Si", 0.5075, 0.2544, 0.3387], ["Si", 0.7549, 0.008, 0.337], ["Si", 0.4969, 0.749, 0.3387], ["Si", 0.7496, 0.4984, 0.3395], ["Si", 0.125, 0.125, 0.2954], ["Si", 0.375, 0.375, 0.2954], ["Si", 0.125, 0.625, 0.2954], ["Si", 0.375, 0.875, 0.2954], ["Si", 0.625, 0.125, 0.2954], ["Si", 0.875, 0.375, 0.2954], ["Si", 0.625, 0.625, 0.2954], ["Si", 0.875, 0.875, 0.2954], ["Si", 0.0, 0.0, 0.2532], ["Si", 0.25, 0.25, 0.2532], ["Si", 0.0, 0.5, 0.2532], ["Si", 0.25, 0.75, 0.2532], ["Si", 0.5, 0.0, 0.2532], ["Si", 0.75, 0.25, 0.2532], ["Si", 0.5, 0.5, 0.2532], ["Si", 0.75, 0.75, 0.2532], ["Si", 0.125, 0.375, 0.211], ["Si", 0.375, 0.125, 0.211], ["Si", 0.125, 0.875, 0.211], ["Si", 0.375, 0.625, 0.211], ["Si", 0.625, 0.375, 0.211], ["Si", 0.875, 0.125, 0.211], ["Si", 0.625, 0.875, 0.211], ["Si", 0.875, 0.625, 0.211], ["Si", 0.0, 0.25, 0.1688], ["Si", 0.25, 0.0, 0.1688], ["Si", 0.0, 0.75, 0.1688], ["Si", 0.25, 0.5, 0.1688], ["Si", 0.5, 0.25, 0.1688], ["Si", 0.75, 0.0, 0.1688], ["Si", 0.5, 0.75, 0.1688], ["Si", 0.75, 0.5, 0.1688], ["Si", 0.125, 0.125, 0.1266], ["Si", 0.375, 0.375, 0.1266], ["Si", 0.125, 0.625, 0.1266], ["Si", 0.375, 0.875, 0.1266], ["Si", 0.625, 0.125, 0.1266], ["Si", 0.875, 0.375, 0.1266], ["Si", 0.625, 0.625, 0.1266], ["Si", 0.875, 0.875, 0.1266], ["Si", 0.0053, 0.996, 0.0849], ["Si", 0.2439, 0.2535, 0.0835], ["Si", 0.9979, 0.5046, 0.0851], ["Si", 0.2541, 0.7428, 0.0841], ["Si", 0.5043, 0.9987, 0.0824], ["Si", 0.7487, 0.2502, 0.0837], ["Si", 0.4967, 0.5042, 0.0838], ["Si", 0.7431, 0.7544, 0.0831], ["Si", 0.1182, 0.3856, 0.0404], ["Si", 0.3694, 0.1223, 0.0439], ["Si", 0.1256, 0.8619, 0.0432], ["Si", 0.3764, 0.6254, 0.0373], ["Si", 0.6152, 0.3748, 0.0427], ["Si", 0.8901, 0.1311, 0.0438], ["Si", 0.6296, 0.8788, 0.0341], ["Si", 0.8661, 0.6229, 0.044], ["Si", 0.9757, 0.2821, 0.9968], ["Si", 0.2616, 0.9762, 0.0025], ["Si", 0.9753, 0.7596, 0.0014], ["Si", 0.2618, 0.4818, 0.9958], ["Si", 0.4678, 0.267, 0.0009], ["Si", 0.7942, 0.9937, 0.9992], ["Si", 0.4751, 0.7738, 0.9926], ["Si", 0.7632, 0.4764, 0.002], ["N", 0.0278, 0.7581, 0.7433], ["Mg", 0.7733, 0.0869, 0.7344], ["N", 0.1272, 0.6083, 0.4453], ["O", 0.7975, 0.6568, 0.5131], ["Ge", 0.7986, 0.1516, 0.6485], ["Mg", 0.6062, 0.6048, 0.9194], ["Mg", 0.3028, 0.9631, 0.9115], ["O", 0.3256, 0.4236, 0.6072], ["Ge", 0.1773, 0.8339, 0.7369], ["O", 0.3814, 0.4916, 0.705], ["N", 0.8191, 0.2003, 0.4836], ["O", 0.9949, 0.6869, 0.9581], ["N", 0.7282, 0.7013, 0.8833], ["O", 0.1687, 0.3758, 0.8551], ["Mg", 0.966, 0.4801, 0.6422], ["O", 0.7259, 0.7808, 0.5938], ["N", 0.6919, 0.2011, 0.781], ["Mg", 0.271, 0.2075, 0.8481], ["N", 0.1976, 0.0294, 0.9593], ["O", 0.3304, 0.1574, 0.562], ["O", 0.9585, 0.5286, 0.6996], ["O", 0.059, 0.345, 0.6224], ["Mg", 0.959, 0.2641, 0.5817], ["Mg", 0.1221, 0.6576, 0.9162], ["Mg", 0.5575, 0.0753, 0.6569], ["Mg", 0.1199, 0.7687, 0.5961], ["Mg", 0.5709, 0.3038, 0.7002], ["Mg", 0.4297, 0.2817, 0.5897], ["Mg", 0.6504, 0.6707, 0.8263], ["O", 0.4627, 0.3087, 0.7517], ["O", 0.8354, 0.9561, 0.5291], ["Mg", 0.3359, 0.8354, 0.6405], ["O", 0.4623, 0.9933, 0.8846], ["Mg", 0.3871, 0.6944, 0.7948], ["Mg", 0.5185, 0.4999, 0.7536], ["O", 0.4988, 0.7291, 0.945], ["Mg", 0.7407, 0.5669, 0.4666], ["Mg", 0.9441, 0.3389, 0.4964], ["Mg", 0.4837, 0.4306, 0.8388], ["O", 0.4584, 0.249, 0.835], ["N", 0.0726, 0.1393, 0.5521], ["Mg", 0.2748, 0.1302, 0.7525], ["N", 0.2332, 0.2489, 0.7021], ["Mg", 0.7948, 0.8583, 0.6659], ["Mg", 0.0727, 0.2535, 0.6731], ["Mg", 0.427, 0.9057, 0.7356], ["O", 0.9145, 0.4842, 0.4615], ["O", 0.8788, 0.4079, 0.5472], ["O", 0.6206, 0.4959, 0.8078], ["O", 0.1328, 0.4679, 0.7774], ["O", 0.2188, 0.5281, 0.9485], ["O", 0.3278, 0.2382, 0.9051], ["O", 0.0557, 0.988, 0.4663], ["Mg", 0.9836, 0.5666, 0.7584], ["O", 0.9055, 0.4737, 0.8891], ["Mg", 0.7986, 0.3469, 0.8619], ["Ge", 0.2044, 0.5233, 0.8263], ["O", 0.2163, 0.0142, 0.8544], ["O", 0.2927, 0.7368, 0.5902], ["Mg", 0.8554, 0.8399, 0.8697], ["Mg", 0.4528, 0.9799, 0.5308], ["Mg", 0.202, 0.2443, 0.5238], ["N", 0.4348, 0.0514, 0.776], ["Mg", 0.2867, 0.0781, 0.6713], ["N", 0.1737, 0.9909, 0.7177], ["N", 0.1997, 0.9774, 0.6224], ["O", 0.8051, 0.5454, 0.6279], ["O", 0.5398, 0.205, 0.962], ["Mg", 0.6499, 0.7069, 0.5444], ["Mg", 0.9604, 0.0685, 0.5106], ["O", 0.1421, 0.1855, 0.7917], ["N", 0.5889, 0.5436, 0.5723], ["Mg", 0.041, 0.0889, 0.7467], ["O", 0.0468, 0.2416, 0.9526], ["O", 0.7141, 0.7067, 0.6818], ["N", 0.8444, 0.3542, 0.9839], ["N", 0.3581, 0.5595, 0.525], ["Mg", 0.7438, 0.4345, 0.5871], ["Mg", 0.5082, 0.1718, 0.8957], ["O", 0.4596, 0.5212, 0.8917], ["N", 0.779, 0.2425, 0.6019], ["N", 0.9355, 0.1235, 0.6814], ["Mg", 0.1603, 0.4632, 0.5882], ["O", 0.3742, 0.8841, 0.987], ["Mg", 0.5993, 0.8759, 0.8776], ["Mg", 0.7365, 0.3906, 0.7746], ["Mg", 0.0324, 0.329, 0.8096], ["Mg", 0.0441, 0.0761, 0.8367], ["Mg", 0.3258, 0.7515, 0.5315], ["O", 0.6469, 0.7171, 0.4464], ["O", 0.0016, 0.7174, 0.8686], ["Mg", 0.8537, 0.6136, 0.9238], ["N", 0.8005, 0.719, 0.7877], ["O", 0.5742, 0.4922, 0.472], ["O", 0.7769, 0.9064, 0.7259], ["Ge", 0.2022, 0.048, 0.5723], ["O", 0.6885, 0.2413, 0.8944], ["O", 0.9793, 0.9691, 0.8902], ["N", 0.2476, 0.7387, 0.6931], ["Mg", 0.3963, 0.589, 0.5962], ["Mg", 0.0525, 0.9714, 0.6631], ["Mg", 0.4847, 0.7841, 0.4652], ["O", 0.9047, 0.8917, 0.986], ["O", 0.737, 0.9779, 0.8607], ["Mg", 0.3931, 0.6962, 0.8924], ["Mg", 0.2787, 0.3919, 0.7468], ["O", 0.9673, 0.8181, 0.6448], ["Mg", 0.3771, 0.9497, 0.8274], ["O", 0.27, 0.9412, 0.533], ["Mg", 0.3335, 0.3582, 0.6638], ["O", 0.0711, 0.6031, 0.6193], ["O", 0.667, 0.4444, 0.7201], ["Mg", 0.8877, 0.5983, 0.8409], ["N", 0.9299, 0.2154, 0.8543], ["Mg", 0.6941, 0.2184, 0.5431], ["Mg", 0.8909, 0.7005, 0.6019], ["Mg", 0.2384, 0.4938, 0.4844], ["Mg", 0.8228, 0.0983, 0.895], ["Mg", 0.3437, 0.4129, 0.9196], ["Mg", 0.7948, 0.0958, 0.8186], ["O", 0.5069, 0.8051, 0.5248], ["O", 0.2831, 0.8335, 0.7807], ["N", 0.8506, 0.8736, 0.4439], ["O", 0.682, 0.1692, 0.6892], ["Mg", 0.7118, 0.2446, 0.9542], ["O", 0.4624, 0.6739, 0.6477], ["Mg", 0.7809, 0.5472, 0.6906], ["Ge", 0.3945, 0.656, 0.6983], ["O", 0.7171, 0.5529, 0.9617], ["Ge", 0.8942, 0.845, 0.7663], ["O", 0.722, 0.0039, 0.6351], ["O", 0.2929, 0.7846, 0.4658], ["O", 0.7927, 0.0734, 0.9557], ["Ge", 0.5252, 0.1881, 0.7863], ["N", 0.3732, 0.3786, 0.4444], ["Mg", 0.058, 0.6815, 0.6803], ["O", 0.4817, 0.7652, 0.8411], ["Mg", 0.6387, 0.6589, 0.6296], ["O", 0.5266, 0.3164, 0.5333], ["O", 0.4326, 0.9625, 0.6752], ["N", 0.2708, 0.1736, 0.4701], ["O", 0.3615, 0.5074, 0.7991], ["N", 0.9293, 0.9993, 0.7868], ["Ge", 0.5028, 0.4863, 0.5284], ["N", 0.4911, 0.7071, 0.7418], ["O", 0.2436, 0.7862, 0.901], ["Mg", 0.9534, 0.5635, 0.5257], ["Mg", 0.8994, 0.8049, 0.5078], ["Mg", 0.6747, 0.753, 0.7375], ["O", 0.1169, 0.4089, 0.5211], ["O", 0.8913, 0.4505, 0.7994], ["Mg", 0.7256, 0.9541, 0.5768], ["Mg", 0.1151, 0.8579, 0.8665], ["O", 0.6104, 0.058, 0.5403], ["N", 0.3495, 0.3565, 0.9827], ["Mg", 0.0215, 0.3347, 0.8964], ["N", 0.61, 0.1324, 0.4456], ["Mg", 0.4585, 0.2328, 0.4822], ["Mg", 0.2418, 0.984, 0.4736], ["O", 0.4467, 0.9655, 0.461], ["Mg", 0.0193, 0.0189, 0.9465], ["Mg", 0.7138, 0.0196, 0.4896], ["O", 0.0051, 0.7253, 0.55], ["Mg", 0.2338, 0.2086, 0.9553], ["O", 0.4709, 0.2386, 0.6483]]}, "definitions": "The barrier for holes is the channel's valence edge less the insulator's, and that for electrons is the insulator's conduction edge less the channel's. By our own rule, the glass's valence edge passes over one filled level for every 20 anions, which in oxides usually puts it 0.2 to 0.7 eV under the highest, and with nitrogen can put it further. Its conduction edge passes over up to as many empty levels that are spread over fewer than ten atoms.", "notes_on_the_results": {"why_null": "Most of this design's stacks have no gap, so charge can cross their interfaces and pin the line-up. The mean barriers are left null, as are those of each stack with no gap."}, "run_times": ["r²SCAN and HSE06 on the channel's crystal in our DFT code (8 atoms): 26 s on 16 vCPUs (Intel Xeon).", "melt, quench and vibrations of the glass with PET-MAD, 6 runs (135 atoms): 2,316 to 2,453 s each on 4 vCPUs (AMD EPYC).", "r²SCAN relaxation of the glass in our DFT code, 6 runs (135 atoms): 157 to 928 s each on 16 vCPUs (Intel Xeon).", "levels of the glass in our DFT code, once with HSE06 and twice with dielectric-dependent PBE0, 6 runs (135 atoms): 361 to 932 s each on 16 vCPUs (AMD EPYC, Intel Xeon).", "melt and quench of the insulator on the channel with PET-MAD, 10 runs (253 atoms): 505 to 1,545 s each on 16 vCPUs (AMD EPYC, Intel Xeon).", "r²SCAN relaxation of the stack in our DFT code, 10 runs (253 atoms): 168 to 289 s each on 16 vCPUs (AMD EPYC, Intel Xeon)."]}